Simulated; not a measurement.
{"formula": "MgBe2P2", "space_group": "P-3m1", "property": "band gap", "method": {"name": "HSE06, without phonons or spin–orbit coupling, but for the values that name the coupling", "program": "dft", "known_error": "In our tests on 150 semiconductors to which it gave 1 to 4 eV, HSE06 missed the measured gap by 0.3 eV on average, and was up to about 1 eV too narrow in ionic ones."}, "structure": {"cell": {"a": 3.645, "c": 6.203}, "sites": [["Mg", "1a", 0, 0, 0], ["Be", "2d", "1/3", "2/3", 0.3738], ["P", "2d", "1/3", "2/3", 0.7329]], "relaxed_in": "r²SCAN", "starting_structure": "a calculated one from the Materials Project"}, "values": {"band_gap_eV": 1.29, "gap_type": "indirect", "valence_top_at": "Γ", "conduction_bottom_at": "K", "least_direct_gap_eV": 3.51, "least_direct_gap_at": "M", "band_gap_with_spin_orbit_eV": 1.27}, "ground_state": {"method": "r²SCAN", "program": "dft", "energy_above_hull_meV_per_atom": 0, "band_gap_eV": 1.07, "magnetic_order": "none"}, "notes_on_the_results": {"notes": ["The gap with spin–orbit coupling is HSE06's, less the 0.02 eV that the coupling takes from the gap in r²SCAN on this structure."]}, "run_times": {"this_property": ["HSE06 single point with band energies (5 atoms, 243 k-points, bands at 2 k-points): 9 s on 16 vCPUs (AMD EPYC).", "r²SCAN+SOC single point with band energies (5 atoms, 196 k-points, with a search for the band edges over many further k-points): 5 s on 16 vCPUs (AMD EPYC).", "Together these used 3.7 vCPU-minutes.", "Of these, the runs added for a study of the band edges with spin–orbit coupling (methods run: r²SCAN+SOC) used 80 vCPU-seconds.", "A calculation may also rest on runs that weren't added for it."]}}